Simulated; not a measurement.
{"formula": "Sr3Ga4Si2", "space_group": "C2/m", "property": "orbital make-up of the electronic states", "method": {"name": "r²SCAN, with Löwdin's projections of the states", "program": "our DFT code", "known_error": "In our tests on 61 crystals, our DFT code and VASP agreed within 0.05 eV on a centre and 1 point on a share nine times in ten, but another choice of orbitals often changes a share by 10 to 60% of itself, and typically moves a centre by 0.1 eV, or by 0.3 for an early metal's d and 0.7 for a metal's p."}, "notes": ["Our DFT code projects the states on free atoms' orbitals, made orthogonal by Löwdin's method, and our own script averages over energy, so counts and shares are approximate.", "A shell's centre is the mean energy of the middle 80% of its filled states, over all its element's atoms, and its marks are the means around their 10% and 90% points. Its count includes its share of the bonds, so a formally empty shell has one too.", "Energies are from the Fermi level, and states are counted down to −17 eV. A shell may have gaps between its marks, so its centre is a mean and needn't be a level. Weight in a distant band can pull a mark far out, and the centre too.", "Densities of states are of both spins, and are converged to about 5%, except beside narrow peaks and in dips. Those at the Fermi level are averaged over about 0.1 eV, so beside a steep edge they take in its tail.", "The rest of the states lies in shells that aren't named, such as most elements' outer s, or in no orbital, as between the atoms. Most metals' empty p shells aren't projected on, so their neighbours' counts and shares take in part of that weight.", "The empty d shell of Sr is projected on for the shares, and not for the counts.", "The d shell of Sr is wide enough to take in part of the neighbours' states, so its weight at the Fermi level can be too high."], "structure": {"cell": {"a": 11.991, "b": 4.231, "c": 8.715, "beta": 94.62}, "sites": [["Sr", "2a", 0, 0, 0], ["Sr", "4i", 0.3318, 0, 0.3342], ["Ga", "4i", 0.0513, 0, 0.3842], ["Ga", "4i", 0.2718, 0, 0.9409], ["Si", "4i", 0.3859, 0, 0.7217]], "relaxed_in": "r²SCAN", "starting_structure": "a calculated one from the Alexandria database"}, "values": {"filled_shells": {"Ga 4s": {"electrons_per_atom": 1.1, "centre_eV": -7.2, "lower_mark_eV": -9.7, "upper_mark_eV": -3.6}, "Ga 4p": {"electrons_per_atom": 2.7, "centre_eV": -2.78, "lower_mark_eV": -7.6, "upper_mark_eV": -0.7}, "Si 3p": {"electrons_per_atom": 3.3, "centre_eV": -2.92, "lower_mark_eV": -6.7, "upper_mark_eV": -1.2}}, "states_at_the_fermi_level_per_eV_per_atom": 0.29, "mean_states_per_eV_per_atom_in_ranges_from_the_fermi_level": {"−1.5 to 0 eV": 0.36, "−0.3 to 0 eV": 0.27, "0 to 0.3 eV": 0.29, "0 to 1.5 eV": 0.36}, "shares_at_the_fermi_level_percent": {"Sr 4d": 50, "Ga 4p": 32, "Si 3p": 12, "Ga 4s": 2, "the rest": 4}, "states_at_the_fermi_level_per_eV_per_atom_of_its_element": {"Sr 4d": 0.43, "Ga 4s": 0.016, "Ga 4p": 0.2, "Si 3p": 0.16}}, "ground_state": {"method": "r²SCAN", "program": "our DFT code", "energy_above_hull_meV_per_atom": 0, "magnetic_order": "none"}, "notes_on_the_results": {"notes": ["Within 1.5 eV of the Fermi level the density of states, per eV and atom and averaged over about 0.1 eV, is highest (0.52) at −1.25 eV. Within 1.5 eV of the Fermi level it is lowest (0.24) at −0.30 eV."]}, "run_times": {"this_property": ["Our DFT code, r²SCAN single point with density of states, 2 runs (9 atoms, 324 k-points, 2,312-point k-mesh for the density of states): 47 to 54 s each on 16 vCPUs (AMD EPYC).", "Of these, the runs added for the analysis of the shells (methods run: r²SCAN) used 14 vCPU-minutes.", "Of these, the runs added for the analysis of the Fermi level (methods run: r²SCAN) used 13 vCPU-minutes.", "A calculation may also rest on runs that weren't added for it."]}}